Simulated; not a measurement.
{"reaction": "Mo(OH)6 → Mo(OH)5 + OH", "what": "Loss of OH from hexahydroxomolybdenum as a radical, in the gas", "ligands": {"OH": "hydroxo"}, "about": "Each species is calculated as one uncharged molecule in vacuum, in its lowest form found, whatever its form in a real solid, liquid or vapour. Molecules are chosen to fill series, and some have never been made.", "series": ["Loss of X from MoX6 as a radical, in the gas", "Loss of OH from Mo(OH)Z5 as a radical, in the gas", "Loss of OH from Mo(OH)ₙ as a radical, in the gas"], "method": {"program": "The DFT code, in Gaussian basis sets, with all electrons and scalar relativity (X2C).", "structures": "Shapes, conformers and spins were searched with the learned potential OrbMol-v2. The lowest few of each spin were then relaxed in PBE0-D3(BJ), which also gave the harmonic vibrations. That used x2c-TZVPPall on C and H, and the energies' basis on other atoms.", "energies": "Single points on those structures, each with a search for lower electronic states, in x2c-TZVPPall (quadruple zeta from K on) with added diffuse functions, and with no counterpoise correction. Open shells are unrestricted, and so is a singlet where that lowers it. Each species has the spin that is lowest in ωB97M-V, which is the main method. ωB97M(2) is a double hybrid. Its second-order term can fail badly for a partly filled d shell, above all in the first row.", "CCSD(T)": "On restricted Hartree–Fock orbitals, in x2c-TZVPPall, plus MP2's change on going to x2c-QZVPPall with added diffuse functions. Hf to Hg instead have cc-pwCVTZ-PP and cc-pwCVQZ-PP, with core potentials. The valence is correlated, with any shells just under it, and the rest is frozen. It isn't extrapolated to a complete basis.", "thermal_terms": "An ideal gas at 1 bar, of rigid rotors with PBE0-D3(BJ)'s unscaled harmonic vibrations. The entropy of modes under about 100 cm⁻¹ is damped by Grimme's formula. Only one conformer counts, so entropies and free energies of floppy molecules are rough. All the methods share these terms, and the spin–orbit shift.", "charges_and_bond_orders": "Intrinsic charges and spin populations come from the DFT code's own form of intrinsic atomic orbitals, and bond orders are Wiberg–Mayer indices in similar orbitals.", "spin_orbit_coupling": "Its shift is that of self-consistent two-component PBE0, in a triple-zeta basis with spin–orbit core potentials on heavy atoms. A light degenerate radical has its first-order lowering instead, and a free F, Cl or Br atom has its hydride's shift plus that lowering (an atom's from the DFT code's built-in PBE atom)."}, "check_against_measurements": "This reaction counts as unchecked, as the check had too few cases like it. On 30 measured transition metals' bond enthalpies (nearly all to F, Cl or methyl, and none of them to Zr or Hf), ωB97M-V is off by a mean of 18 kJ/mol (4.8%), and passes the marks that were set beforehand.", "check_of_the_search": "Of 139 random reactions that were searched again, with 2.5 times the effort and other random starts, 0 of 263 species and 2 of 32 saddles came out over 4 kJ/mol lower. The largest fall in a barrier was 41 kJ/mol (13%). The reaction enthalpies moved by a mean of 0.1 kJ/mol (0.04%). That leaves out 1 whose repeat hadn't ended.", "products_less_reactants": {"enthalpy_at_298_K_kJ_per_mol": {"ωB97M-V": 199.5, "PBE0-D3(BJ)": 205.5, "r²SCAN-D4": 244.6, "ωB97M(2)": 226.0, "CCSD(T)": 216.0}, "agreement": "The 5 values agree on its sign. They span 45 kJ/mol, or 23% of ωB97M-V's.", "its_parts_kJ_per_mol": {"ωB97M-V electronic energy": 212.0, "spin–orbit shift": -1.0, "PBE0-D3(BJ) zero-point energy": -18.4, "heating to 298 K": 6.9}, "PBE0-D3(BJ)_entropy_at_298_K_J_per_mol_K": 185, "ωB97M-V_Gibbs_energy_at_1_bar_kJ_per_mol": {"298 K": 144, "500 K": 108, "700 K": 72}, "D3(BJ)_dispersion's_part_of_PBE0's_value_kJ_per_mol": 6.6}, "the_broken_bond_in_PBE0-D3(BJ)": {"ligand": "OH", "distances_Å": {"Mo–O": 1.947}, "bond_order": 0.8, "relaxed_force_constant_N_per_m": 268, "ligand's_intrinsic_charge_e": -0.41, "ligand's_Bader_charge_e": -0.55, "electronic_energy_to_part_the_unrelaxed_fragments_kJ_per_mol": 347, "their_relaxation_afterwards_kJ_per_mol": {"the rest": -129, "the ligand": 0}}, "repeat_with_ωB97M-V's_structures": {"reaction": {"enthalpy_at_298_K_kJ_per_mol": {"ωB97M-V": 199.9, "PBE0-D3(BJ)": 206.0, "r²SCAN-D4": 244.6, "ωB97M(2)": 226.2}, "change_from_the_first_kJ_per_mol": {"ωB97M-V electronic energy": 0.0, "zero-point energy": 0.4}}}, "ceilings_on_the_rate": {"method": "A rough ceiling, as no path was searched: the equilibrium constant, times the rate at which the two products would rejoin if every collision of hard spheres 5 Å across did so, and at most kT/h. A barrier to rejoining, a change of spin or the need to line up makes the real rate lower, perhaps by powers of ten. It's the forward rate alone, in the high-pressure limit, so a small molecule at a reactor's pressure can be far slower, and a surface far faster. The rates aren't checked against measurements, and an error of 10 kJ/mol changes one 8-fold at 300 °C. The methods share their entropies, whose error can be tenfold too, and isn't in the spread.", "200 °C": {"log10_of_the_rate_per_s": {"ωB97M-V": -2.4, "PBE0-D3(BJ)": -3.1, "r²SCAN-D4": -7.4, "ωB97M(2)": -5.4, "CCSD(T)": -4.3}, "spread_across_methods_in_powers_of_ten": 5.0, "in_ωB97M-V": {"set_by": "the products' parting", "ΔH_kJ_per_mol": 200, "log10_of_the_prefactor_of_exp(−ΔH/RT)_per_s": 19.6}}, "300 °C": {"log10_of_the_rate_per_s": {"ωB97M-V": 1.3, "PBE0-D3(BJ)": 0.8, "r²SCAN-D4": -2.8, "ωB97M(2)": -1.1, "CCSD(T)": -0.2}, "spread_across_methods_in_powers_of_ten": 4.1, "in_ωB97M-V": {"set_by": "the products' parting", "ΔH_kJ_per_mol": 199, "log10_of_the_prefactor_of_exp(−ΔH/RT)_per_s": 19.5}}, "400 °C": {"log10_of_the_rate_per_s": {"ωB97M-V": 4.0, "PBE0-D3(BJ)": 3.5, "r²SCAN-D4": 0.5, "ωB97M(2)": 1.9, "CCSD(T)": 2.7}, "spread_across_methods_in_powers_of_ten": 3.5, "in_ωB97M-V": {"set_by": "the products' parting", "ΔH_kJ_per_mol": 198, "log10_of_the_prefactor_of_exp(−ΔH/RT)_per_s": 19.4}}}, "species": [{"species": "Mo(OH)6", "name": "hexahydroxomolybdenum", "formula": "H6MoO6", "spin": "singlet", "starts_relaxed": {"by the learned potential": 48, "by DFT, until clearly higher": 3}, "in_PBE0-D3(BJ)": {"bonds_to_the_centre": [{"ligand": "OH", "count": 3, "distances_Å": {"Mo–O": 1.862}, "bond_order": 0.99, "relaxed_force_constant_N_per_m": 366, "ligand's_intrinsic_charge_e": -0.26}, {"ligand": "OH", "count": 3, "distances_Å": {"Mo–O": 1.946}, "bond_order": 0.8, "relaxed_force_constant_N_per_m": 268, "ligand's_intrinsic_charge_e": -0.41}], "angles_degrees": {"O–Mo–O": [78, 84, 94, 108, 157]}, "centre's_charge_e": {"intrinsic": 2.0, "Bader": 2.95}, "dipole_moment_D": 2.1, "highest_filled_level_eV": -8.88, "orbital_gap_eV": 5.55, "zero_point_energy_kJ_per_mol": 223.9, "entropy_at_298_K_J_per_mol_K": 391, "strongest_harmonic_infrared_bands_[cm⁻¹,km/mol]": [[654, 182], [674, 743], [733, 292], [861, 385], [3865, 673]], "atoms_Å": "Mo 0.000 0.000 0.000; O -0.649 -0.214 1.732; H -0.015 -0.218 2.456; O 0.247 -1.775 -0.759; H 1.037 -2.179 -0.389; O -1.655 -0.309 -0.796; H -1.868 -1.209 -1.062; O 1.236 0.547 -1.401; H 1.496 -0.218 -1.920; O -0.205 1.851 0.012; H 0.139 2.349 -0.735; O 1.625 -0.418 0.986; H 2.394 -0.214 0.447"}}, {"species": "Mo(OH)5", "name": "pentahydroxomolybdenum", "formula": "H5MoO5", "spin": "doublet", "⟨S²⟩_in_ωB97M-V": 0.754, "starts_relaxed": {"by the learned potential": 40, "by DFT, until clearly higher": 1}, "in_PBE0-D3(BJ)": {"bonds_to_the_centre": [{"ligand": "OH", "count": 4, "distances_Å": {"Mo–O": 1.9}, "bond_order": 0.9, "relaxed_force_constant_N_per_m": 351, "ligand's_intrinsic_charge_e": -0.37}, {"ligand": "OH", "count": 1, "distances_Å": {"Mo–O": 1.844}, "bond_order": 0.96, "relaxed_force_constant_N_per_m": 424, "ligand's_intrinsic_charge_e": -0.32}], "angles_degrees": {"O–Mo–O": [83, 84, 107, 108, 112, 136, 145]}, "centre's_charge_e": {"intrinsic": 1.84, "Bader": 2.62}, "centre's_intrinsic_spin_population": 0.96, "dipole_moment_D": 1.46, "highest_filled_level_eV": -6.71, "orbital_gap_eV": 4.44, "zero_point_energy_kJ_per_mol": 183.0, "entropy_at_298_K_J_per_mol_K": 392, "strongest_harmonic_infrared_bands_[cm⁻¹,km/mol]": [[552, 274], [676, 462], [848, 262], [881, 227], [3834, 336]], "atoms_Å": "Mo 0.000 0.000 0.000; O 0.353 -0.646 1.752; H 0.300 0.046 2.419; O -0.756 -1.725 -0.263; H -0.585 -2.301 0.489; O -1.362 0.528 -1.222; H -1.821 -0.225 -1.608; O 1.628 0.182 -0.846; H 1.715 0.500 -1.748; O -0.511 1.583 0.922; H -1.151 2.095 0.416"}}, {"species": "OH", "name": "hydroxyl radical", "formula": "HO", "smiles": "[OH]", "spin": "doublet", "⟨S²⟩_in_ωB97M-V": 0.753}], "run_times": ["search over shapes, conformers and spins, with the learned potential OrbMol-v2, 3 runs (2 to 13 atoms): 14 to 112 s each on 4 vCPUs (Intel Xeon).", "PBE0-D3(BJ) relaxations and vibrations, in the DFT code (13 atoms): 230 s on 8 vCPUs (AMD EPYC).", "single points in four functionals, with PBE0's charges and bond orders, in the DFT code, 2 runs (13 atoms): 58 to 89 s each on 8 vCPUs (AMD EPYC).", "PBE0-D3(BJ) relaxations and vibrations, in the DFT code, 2 runs (2 to 11 atoms): 5 to 245 s each on 4 vCPUs (AMD EPYC).", "single points in four functionals, with PBE0's charges and bond orders, in the DFT code, 4 runs (2 to 11 atoms): 8 to 137 s each on 4 vCPUs (AMD EPYC).", "PBE0 single points without and with spin–orbit coupling, in the DFT code, 3 runs (2 to 13 atoms): 4 to 68 s each on 4 vCPUs (AMD EPYC).", "CCSD(T) in a triple-zeta basis, and MP2 in a quadruple-zeta one, in the DFT code, 2 runs (11 to 13 atoms): 107 to 408 s each on 16 vCPUs (AMD EPYC).", "CCSD(T) in a triple-zeta basis, and MP2 in a quadruple-zeta one, in the DFT code (2 atoms): 3 s on 4 vCPUs (AMD EPYC).", "PBE0-D3(BJ) single points of the two unrelaxed fragments, in the DFT code (11 atoms): 17 s on 4 vCPUs (AMD EPYC).", "ωB97M-V relaxation and vibrations, in the DFT code, 2 runs (11 to 13 atoms): 369 to 585 s each on 8 vCPUs (AMD EPYC).", "ωB97M-V relaxation and vibrations, in the DFT code (2 atoms): 8 s on 4 vCPUs (AMD EPYC)."]}